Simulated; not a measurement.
{"formula": "C20H12Ag2O4", "space_group": "C2/c", "property": "band gap under pressure", "method": {"name": "r²SCAN+rVV10, from cells of slightly less and more volume with the shape and atoms relaxed, at 0 K", "program": "dft", "known_error": "In our tests of r²SCAN on nine mostly stiff crystals without moments, the gap's dE/d ln V was on average 1.0 eV from the measured one and its dE/dP 7 meV per GPa, though a soft crystal's error per GPa can be many times that."}, "notes": ["Its molecules, chains or layers are only weakly bound to one another, so the modulus, and any slope per GPa, is rough.", "The remaining notes are on the crystal's structure and ground state.", "r²SCAN+rVV10 puts Cu's and Ag's filled d levels too high, so such a compound's gap is typically 0.6 to 1.1 eV too narrow, and can close."], "caution": "Some of these results are doubtful; see the notes after them.", "structure": {"cell": {"a": 16.413, "b": 11.149, "c": 9.262, "beta": 113.12}, "sites": [["Ag", "8f", 0.0132, 0.1447, 0.407], ["H", "8f", 0.1055, 0.4723, 0.9745], ["H", "8f", 0.1354, 0.3714, 0.1798], ["H", "8f", 0.1546, 0.0899, 0.8778], ["H", "8f", 0.1686, 0.4019, 0.6385], ["H", "8f", 0.2274, 0.5025, 0.9006], ["H", "8f", 0.2615, 0.2847, 0.3984], ["C", "4e", 0, 0.381, 0.25], ["C", "4e", 0, 0.5151, 0.25], ["C", "4e", 0, 0.7648, 0.25], ["C", "4e", 0, 0.8988, 0.25], ["C", "8f", 0.0591, 0.4221, 0.8775], ["C", "8f", 0.0621, 0.2971, 0.8788], ["C", "8f", 0.1329, 0.2365, 0.0119], ["C", "8f", 0.1653, 0.2896, 0.1611], ["C", "8f", 0.1737, 0.1306, 0.9926], ["C", "8f", 0.236, 0.24, 0.2854], ["C", "8f", 0.2253, 0.366, 0.7351], ["C", "8f", 0.2423, 0.0791, 0.1183], ["O", "8f", 0.0197, 0.0488, 0.6472], ["O", "8f", 0.0462, 0.3296, 0.3778]], "relaxed_in": "r²SCAN+rVV10", "starting_structure": "a measured one from the Crystallography Open Database"}, "values": {"gap_slope_with_pressure_meV_per_GPa": -36.2, "gap_slope_with_log_volume_eV": 0.39, "least_direct_gap_slope_with_log_volume_eV": 0.22, "hydrostatic_bulk_modulus_GPa": 10.8}, "ground_state": {"method": "r²SCAN+rVV10", "program": "dft", "energy_above_hull_meV_per_atom": 230, "band_gap_eV": 2.65, "magnetic_order": "none"}, "notes_on_the_results": {"notes": ["With 2% less and more volume (steps of 0.02 in ln V), and the shape and atoms relaxed, the pressure changes by +0.23 and −0.20 GPa, which is a bulk modulus of 10.8 GPa. Each 1% of volume changes a by 0.92%, b by 0.05% and c by 0.19%, and the angles too.", "The r²SCAN+rVV10 gap changes by −7 meV when squeezed and by +9 meV when stretched, so dE/d ln V is 0.39 eV and dE/dP is −36.2 meV per GPa.", "The least direct gap changes by −7 meV when squeezed and by +1 meV when stretched, so its dE/d ln V is 0.22 eV and its dE/dP is −20.5 meV per GPa. The two sides differ, so that slope is rough.", "A slope of under 1 eV in the volume is within the method's error, so even its sign is unsure.", "The remaining notes are on the crystal's structure and ground state.", "Its volume ends 6% smaller than in the measured structure from which it began. The calculation leaves out thermal and zero-point expansion."]}, "run_times": {"this_property": ["r²SCAN+rVV10 relaxation in a fixed cell, 7 runs (76 atoms, 60 k-points): from 21 s (1 step) to 2.0 min (8 steps) on 16 vCPUs, summing to 7.7 min.", "r²SCAN+rVV10 single point with band energies, 3 runs (76 atoms, 12 k-points): from 14 s (bands at 38 k-points) to 20 s (bands at 37 k-points) on 16 vCPUs (AMD EPYC), summing to 50 s.", "Together these used 2.3 vCPU-hours."]}}